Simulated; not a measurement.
{"formula": "Ga(IO3)3", "space_group": "P6_3", "property": "point defect", "of": {"defect": "Al on Ga's site"}, "method": {"name": "r²SCAN supercell at one k-point, searched from several starting structures in PBEsol, corrected for its size, and set against HSE06's band edges", "program": "VASP 6.6.1, with our DFT code for the band edges and the permittivity, and pydefect 0.10.1 for the correction"}, "notes": ["Charges from +4 to −2 were calculated, in a supercell of 78 atoms whose images lie 10.6 Å apart. There, at one mean-value k-point, away from Γ, VASP relaxed 23 defect structures with PBEsol, and then, with r²SCAN, the best at each charge that the defect held. A relaxation stops, often at its first step in the second functional, once it is predicted to gain under 4 meV more in the first or 8 meV in the second, and that gain is counted. One that runs out of steps may have up to 50 meV left. The size correction (after Kumagai and Oba) uses a static permittivity of 6.7 to 8.8 by axis.", "The band edges are HSE06's, by our DFT code, 4.9 eV apart. Aligned by the mean electrostatic potential, HSE06's valence-band top lies 0.66 eV below r²SCAN's, and its conduction-band bottom 0.31 eV above r²SCAN's, whose gap is 3.93 eV with the supercell's settings. These values leave out spin–orbit coupling, which narrows the ground state's gap by 0.06 eV. Unless it is said below, a deep level stays put while those edges move, so its depth changes by that edge's shift.", "An electron that might trap itself beside it wasn't sought. Only the nearest neighbours are listed, so longer bonds may be left out.", "The remaining notes are on the crystal's structure and ground state.", "The gap in r²SCAN is typically 20 to 30% too narrow, by our tests."], "caution": "Some of these results are doubtful; see the notes after them.", "values": {"stable_charges": null, "transition_levels": null, "formation_energy_with_fermi_level_at_valence_band_top_eV": null, "formation_energy_with_fermi_level_in_mid_gap_eV": null}, "structure": {"cell": {"a": 9.128, "c": 5.308}, "sites": [["Ga", "2b", "1/3", "2/3", 0], ["I", "6c", 0.0226, 0.3364, 0.642], ["O", "6c", 0.0482, 0.2207, 0.8928], ["O", "6c", 0.127, 0.5498, 0.7894], ["O", "6c", 0.1915, 0.7128, 0.2283]], "relaxed_in": "r²SCAN", "starting_structure": "a measured one from the Crystallography Open Database"}, "ground_state": {"method": "r²SCAN", "program": "our DFT code", "energy_above_hull_meV_per_atom": 0, "magnetic_order": "none"}, "notes_on_the_results": {"notes": ["The defect's levels aren't settled, since at a charge of −2 the whole cell rearranged. Started from the same rearrangement, the perfect supercell gains nothing that matters in PBEsol, so the rearrangement is the defect's own, and reaches too far for this cell.", "The study goes on without counting those runs of the defect, so none of the numbers below is settled. That leaves no calculated state at a charge of −2, though one there may be stable. It may lie far lower, so any formation energy below may be far too high, and any charge beyond those that were calculated is a guess. As the Fermi level rises through the gap, the defect's charge goes from +3 to +1, then 0, then −1. (+3/+1) isn't settled: it comes out 0.10 eV above the valence-band top and 4.80 eV below the conduction-band bottom, but would move towards the trapped hole's level by as much as that one is too deep, divided by its change of charge. The crossing (+3/0) doesn't depend on that, and lies 0.30 eV above the valence-band top. (+1/0) lies 0.69 eV above the valence-band top and 4.21 eV below the conduction-band bottom: its hole traps itself on a pair of O that were 2.75 Å apart. That comes from the closed shell's own orbital, counted from the band edge, which avoids the self-interaction that spreads such a carrier. This level moves with that edge, so HSE06's shift is no part of its depth. This study doesn't try the perfect crystal, which may trap a hole as deeply by itself. (0/−1) lies 4.48 eV above the valence-band top and 0.43 eV below the conduction-band bottom.", "At a charge of 0, it has 6 O at 1.89 to 1.91 Å, where Ga had 6 O at 1.97 Å. At a charge of −1, with one unpaired electron and 59% of the atoms' spin on one I and one O, it has 6 O at 1.89 to 1.92 Å, where Ga had 6 O at 1.97 Å, and one O atom has moved 0.8 Å away from the defect's site. At a charge of +3, with one unpaired electron and 95% of the atoms' spin on two O, it has 6 O at 1.78 to 2.01 Å, where Ga had 6 O at 1.97 Å, and lies 0.4 Å off the site, and 2 I atoms have moved 0.8 Å away from the defect's site, and two O have formed a bond of 1.37 Å. At a charge of +1 the defect has the trapped hole. It is shared by two O, which close from 2.75 to 2.39 Å and hold 59% and 34% of its orbital.", "Formation energy, not settled: −0.08 eV with the Fermi level in mid-gap (−0.98 eV at the valence-band top and −0.51 eV at the conduction-band bottom), with chemical potentials, counted from the elements at 0 K, of −8.35 eV for Al and −5.22 eV for Ga, in equilibrium with solid Ga₂O₃ from the Materials Project and solid Al(IO₃)₃ from the Materials Project. By these energies the crystal can't form from I₂ and O₂ at 1000 K and 1 bar (−1.06 eV for I and −1.10 eV for O), so the growth that needs the least of those gases is taken, whether or not it is the best. Where the energy is below zero, the defect would form until it had moved the Fermi level.", "At a charge of +1 the defect can capture an electron from the conduction-band bottom, which frees 4.21 eV. Its luminescence isn't settled, since its levels aren't, so these numbers are only for information. The atoms then move, by 5.4 amu^½ Å in mass-weighted distance, and give 1.42 eV to phonons, so the emission peaks at 2.79 eV. Of that relaxation, 0.24 eV is the correction for the cell's size, mostly for the ions' polarisation beyond it. The motion and its forces are only those within the cell. By the forces that set off that motion, the phonons' mean energy is 46 meV, and so the Huang–Rhys factor is 31. That makes the band 0.60 eV wide at half its height in the cold, and 0.71 eV at 300 K. The two states' parabolas cross 1.4 eV up, which is the classical barrier to capture without light. Any error in HSE06's gap passes into these energies.", "These further numbers aren't settled. A state at a charge of −2 isn't counted, since the whole cell rearranged. If it is counted, then by r²SCAN's own states, at +4, +3, +2, 0, −1 and −2, without the trapped one, (0/−2) lies 1.07 eV below the conduction-band bottom."], "on_the_method": {"known_error": "This sort of defect wasn't checked systematically, but donors' levels deeper than 0.1 eV were 0.4 eV from measured ones on average, and anion vacancies' 0.6 eV; formation energies were 0.5 eV off for Schottky and Frenkel pairs, nearly all in halides, and a like calculation of neutral oxygen vacancies was 0.8 eV off."}}, "run_times": {"this_property": ["Our DFT code, r²SCAN single point (26 atoms, 45 k-points): 16 s on 4 vCPUs (AMD EPYC).", "Our DFT code, HSE06 single point with band energies (26 atoms, 16 k-points, bands at 2 k-points): 63 s on 16 vCPUs (AMD EPYC).", "Our DFT code, r²SCAN single point with band energies (26 atoms, 96 k-points, bands at 4 k-points): 23 s on 4 vCPUs (AMD EPYC).", "Our DFT code, r²SCAN DFPT Γ-point phonons, permittivity and Born charges with their ground state (26 atoms, 45 k-points, further k-points of its own for the field's response): 76 s on 16 vCPUs (AMD EPYC).", "pydefect, finite-size charge corrections, 28 runs: 2 to 5 s each on 4 vCPUs, summing to 72 s.", "Its runs, timed or not, include those on the perfect crystal, and any on an element, but not those behind its hull of competing phases."]}}